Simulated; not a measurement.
{"formula": "Cu4Ga3AlSe8", "space_group": "P1", "property": "surface energy and band edges", "of": {"face": "(0 0 1)", "terminations": ["Cu, with Se at 0.63 Å, Cu at 1.25 Å, Se at 1.86 Å, Ga at 2.50 Å, Se at 3.12 Å, Ga at 3.75 Å, Se at 4.40 Å, Cu at 5.00 Å, Se at 5.64 Å, Cu at 6.26 Å, Se at 6.87 Å and Al at 7.50 Å beneath it as cut", "Se, with Ga at 0.62 Å, Se at 1.24 Å and Al at 1.87 Å beneath it as cut"]}, "method": {"name": "r²SCAN on a slab, with HSE06 for the band edges that are marked so", "program": "dft", "known_error": "In our tests on ten faces, ionisation energies were on average 0.4 eV off in HSE06 and 0.8 in r²SCAN, and up to 1.1 and 1.7 too low (MgO), and seven faces' affinities 0.3 and 0.4 eV off on average, and up to 0.9 and 1.2; the surface energy is untested."}, "notes": ["The cut breaks 8.6 Cu–Se (2.41 to 2.42 Å) and 2.9 Ga–Se (2.43 Å) bonds per nm², for the two new faces together.", "The slab's two sides differ, so its energy and stress are their means, and any pair of numbers is in the order of the terminations.", "The slab is bare and stoichiometric. A learned potential (PET-OMat) chose its cut and starting positions, from which r²SCAN relaxed it, with its middle held. A reconstruction may have been missed.", "The remaining notes are on the crystal's structure and ground state.", "r²SCAN puts Cu's and Ag's filled d levels too high, so such a compound's gap is typically 0.6 to 1.1 eV too narrow, and can close."], "caution": "Some of these results are doubtful; see the notes after them.", "values": {"mean_surface_energy_J_per_m2": 0.46, "ionisation_energy_eV": [5.04, 5.18], "electron_affinity_eV": [4.27, 4.41], "ionisation_energy_hse06_eV": [5.59, 5.74], "electron_affinity_hse06_eV": [4.04, 4.18], "mean_tensile_surface_stress_averaged_over_directions_N_per_m": 0.1, "outer_atoms_move_out_from_slab_middle_A": [{"Cu": -0.94}, {"Se": -0.04}]}, "structure": {"cell": {"a": 5.605, "b": 6.813, "c": 10.452, "alpha": 89.42, "beta": 74.45, "gamma": 65.71}, "sites": [["Cu", "1a", 0, 0, 0], ["Cu", "1a", 0.1232, 0.1251, 0.6245], ["Cu", "1a", 0.4986, 0.4992, 0.4999], ["Cu", "1a", 0.6257, 0.624, 0.1252], ["Ga", "1a", 0.3736, 0.3749, 0.8749], ["Ga", "1a", 0.7487, 0.7499, 0.7501], ["Ga", "1a", 0.8751, 0.8743, 0.3748], ["Al", "1a", 0.2499, 0.2493, 0.2497], ["Se", "1a", 0.0655, 0.812, 0.5624], ["Se", "1a", 0.1893, 0.9377, 0.1865], ["Se", "1a", 0.3076, 0.0626, 0.812], ["Se", "1a", 0.435, 0.1882, 0.4369], ["Se", "1a", 0.5621, 0.3117, 0.0637], ["Se", "1a", 0.688, 0.4356, 0.6857], ["Se", "1a", 0.8131, 0.5594, 0.3124], ["Se", "1a", 0.9346, 0.6895, 0.9395]], "relaxed_in": "r²SCAN", "starting_structure": "a guess, made by putting other elements into another crystal's structure, and relaxing or resizing it with learned potentials", "slab": {"atoms": 48, "thickness_A": 30.0, "surface_cell": {"a": 5.61, "b": 6.81, "gamma": 65.7}}}, "ground_state": {"method": "r²SCAN", "program": "dft", "energy_above_hull_meV_per_atom": 1, "magnetic_order": "none"}, "notes_on_the_results": {"notes": ["Relaxing moves Cu atoms by up to 1.1 Å, so the values are of a face that has rearranged, and may no longer end as it was cut.", "Another cut of this face gives 0.46 J/m², as the mean of its two sides."]}, "run_times": {"this_property": ["The learned potential PET-OMat, first guess at the structure, which DFT may not use (16 atoms): 9 s on 4 vCPUs (AMD EPYC).", "The learned potential PET-OMat, screening and relaxations of candidate slabs, 5 runs (at most 128 atoms): from 46 s (1 face) to 4.9 min (19 faces) on 16 vCPUs, summing to 8.6 min.", "r²SCAN single point, 27 runs: from 16 s (32 atoms, 9 k-points, cell with vacuum) to 7.8 min (96 atoms, 36 k-points, cell with vacuum) on 16 vCPUs (AMD EPYC), summing to 49 min.", "r²SCAN relaxation in a fixed cell, 8 runs (cell with vacuum): from 40 s (32 atoms, 16 k-points, 5 steps) to 2.9 min (80 atoms, 8 k-points, 5 steps) on 16 vCPUs (AMD EPYC), summing to 13 min.", "r²SCAN single point with band energies, 6 runs: from 15 s (16 atoms, 60 k-points, bands at 1 k-point) to 5.1 min (80 atoms, 15 k-points, bands at 17 k-points, cell with vacuum) on 16 vCPUs (AMD EPYC), summing to 15 min.", "HSE06 single point (16 atoms, 60 k-points): 37 s on 32 vCPUs (AMD EPYC).", "HSE06 single point, 4 runs (cell with vacuum): from 1.7 min (32 atoms, 9 k-points) to 5.0 min (48 atoms, 6 k-points) on 16 vCPUs (AMD EPYC), summing to 13 min.", "Together these used 27 vCPU-hours.", "These runs were for 6 cuts of its faces together."]}}